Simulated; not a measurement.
{"material": "amorphous Si₃₂Ge₂₅Se₄₃", "family": "infrared chalcogenide glasses", "design": {"base": "Se", "second": "Ge", "second_percent": 25, "third": "Si", "third_percent": 32, "fourth": null, "fourth_percent": 0}, "nominal_atomic_percent": {"Ge": 25.0, "Se": 43.0, "Si": 32.0}, "method": "One cell of this glass, which learned potentials quenched from the melt and DFT then relaxed. One cell's values scatter about the glass's. The melts were cooled under a load, which was chosen to bring six trial glasses near their measured densities. So fast a quench leaves more disorder than a real glass has, and the composition may really crystallise or unmix. VASP then calculated the cells in r²SCAN+rVV10 at one k-point, without spin. A learned potential proposes how the ions follow a strain or a field, and directions in which it slides are pinned. That can leave one cell's modulus a fifth too high. The moduli are Voigt's averages, an upper bound. Neighbours are counted within 0.4 Å of the sum of their covalent radii but not across four-membered rings, and their means are over the atoms. The mean bond length averages each kind of bond's median. The formation energy is from the elements' crystals and molecules, with no correction. The electrons' responses are plain r²SCAN's. The spectrum is of independent electrons on a finer mesh, with the empty bands raised by HSE06's shift. Tauc's line is fitted where α is 100,000 to 400,000 per cm. The index is at 1550 nm, from that spectrum alone. The index leaves out the defects' absorption, below the Tauc gap or under 0.25 eV in r²SCAN. A nearly gapless cell's index can be a fifth from the others'.", "check_against_measurements": {"summary": "Against measurements on chalcogenide films and glasses, this method's mean error, and its root-mean-square error in a change, were: density 3% low and 4% (32 cases, and 1 with no value); Young's modulus 14% low and 20% (32 cases); index 7% high and 11% (18 cases); dielectric constant κ 4% high and 24% (8 cases, and 2 with no value); Tauc gap 22% low and 29% (27 cases). Over amorphous materials of all sorts, they were 1% high and 2% for 50 bond lengths, and 1% high and 13% for 53 coordination numbers. Between like materials the Tauc gap did no better than predicting no change. There were too few cases to judge dielectric constant κ. No formation energy or thermal conductivity was compared.", "properties": {"density": {"bar": "met", "least_change_taken_as_resolved": "10%"}, "Young's modulus": {"bar": "missed, with an error in a change of 20%, against a bar of 13% and 44% for predicting no change", "least_change_taken_as_resolved": "22%"}, "refractive index": {"bar": "missed, with an error in a change of 11%, against a bar of 3.5% and 22% for predicting no change", "least_change_taken_as_resolved": "13%"}, "mean bond length": {"bar": "missed, with an error in a change of 2.7% among films, against a bar of 2% and 22% for predicting no change", "least_change_taken_as_resolved": "4%"}, "mean coordination number": {"bar": "missed, with an error in a change of 13% (15% among films), against a bar of 10% and 69% for predicting no change", "least_change_taken_as_resolved": "17%"}}, "failed": {"Tauc gap, between like materials": "an error in a change of 29%, against a bar of 9% and 24% for predicting no change"}}, "atoms_in_the_cell": {"Ge": 25, "Se": 43, "Si": 32}, "density_g_per_cm3": 3.884, "youngs_modulus_gpa": 36.614, "mean_coordination": 3.12, "mean_bond_length_angstrom": 2.383, "formation_energy_ev_per_atom": -0.143, "static_dielectric_constant": 11.737, "refractive_index": 2.978, "tauc_gap_ev": 1.519, "bulk_modulus_gpa": 25.796, "shear_modulus_gpa": 14.49, "electronic_dielectric_constant": 8.393, "hse06_gap_between_levels_at_gamma_ev": 0.932, "failures": [], "structure_from_the_learned_potential": {"cubic_cell_side_angstrom": 13.801, "positions_angstrom": {"Ge": [[9.51, 5.293, 6.473], [8.051, 1.757, 4.489], [4.698, 5.753, 11.886], [6.426, 7.511, 11.679], [10.018, 1.524, 10.691], [9.985, 10.045, 11.928], [8.479, 6.525, 10.822], [3.188, 9.499, 12.86], [8.184, 11.782, 11.134], [7.322, 1.64, 1.976], [0.4, 12.182, 11.322], [4.26, 0.457, 6.277], [10.256, 13.039, 1.029], [2.021, 5.47, 3.248], [3.526, 2.236, 7.904], [6.766, 10.55, 0.367], [5.88, 12.532, 7.044], [10.176, 7.595, 12.312], [4.729, 5.124, 0.415], [2.374, 12.677, 6.002], [9.222, 10.914, 0.364], [12.482, 10.416, 11.766], [8.364, 4.475, 13.572], [2.792, 7.271, 11.903], [3.298, 8.79, 1.364]], "Se": [[2.715, 11.859, 8.27], [5.441, 1.4, 4.371], [13.554, 8.473, 10.889], [11.773, 5.386, 9.8], [10.302, 3.086, 0.3], [9.001, 7.635, 5.309], [13.311, 5.075, 3.053], [9.605, 9.4, 2.242], [9.966, 12.846, 9.627], [8.859, 2.211, 8.5], [8.87, 9.968, 7.876], [13.111, 10.514, 0.3], [3.565, 0.679, 1.362], [7.553, 4.279, 5.118], [1.846, 8.945, 5.712], [12.872, 0.132, 12.286], [12.908, 13.001, 7.956], [9.489, 6.002, 2.499], [0.089, 1.942, 1.375], [6.34, 13.153, 9.314], [6.869, 10.602, 4.135], [13.465, 2.466, 8.522], [1.193, 7.647, 1.605], [12.02, 1.858, 4.621], [1.778, 2.809, 4.648], [2.575, 7.464, 9.477], [6.119, 9.593, 10.47], [2.495, 4.263, 0.446], [8.046, 4.208, 11.233], [13.119, 5.338, 13.19], [12.929, 9.788, 3.518], [5.266, 2.939, 9.332], [10.522, 12.758, 3.573], [13.278, 5.543, 6.679], [12.233, 9.13, 7.163], [5.818, 6.858, 3.641], [5.483, 8.442, 6.94], [2.242, 2.351, 11.444], [4.161, 12.656, 11.922], [3.181, 4.658, 7.098], [8.086, 13.032, 6.248], [8.027, 0.785, 12.164], [7.866, 6.148, 8.323]], "Si": [[1.617, 1.632, 9.351], [10.276, 9.503, 6.075], [6.876, 8.097, 0.22], [5.2, 10.652, 12.315], [10.771, 10.424, 3.866], [5.531, 0.096, 2.339], [3.647, 4.0, 10.562], [8.851, 6.75, 0.382], [7.36, 5.266, 3.023], [1.39, 4.991, 5.558], [13.664, 10.104, 5.652], [13.736, 4.717, 8.759], [0.148, 13.54, 2.034], [8.337, 0.061, 8.355], [9.01, 1.218, 0.38], [1.392, 6.185, 13.579], [5.117, 7.228, 1.502], [3.168, 10.682, 4.937], [13.775, 12.444, 5.935], [3.39, 10.853, 2.6], [2.248, 12.56, 1.367], [1.055, 13.121, 9.206], [5.655, 11.487, 2.358], [5.339, 10.462, 5.838], [12.532, 12.716, 0.41], [12.276, 6.739, 11.583], [2.218, 11.718, 12.884], [6.597, 3.842, 1.289], [7.715, 8.145, 7.188], [13.666, 2.905, 3.408], [2.226, 5.26, 9.16], [12.742, 13.545, 4.098]]}}, "structure_relaxed_by_dft": {"cubic_cell_side_angstrom": 13.772, "positions_angstrom": {"Ge": [[9.272, 5.027, 6.599], [8.034, 1.561, 4.42], [4.803, 5.792, 11.747], [6.642, 7.478, 11.63], [9.821, 2.372, 10.786], [9.979, 10.032, 11.969], [8.764, 6.782, 10.46], [3.217, 9.487, 12.913], [8.163, 11.786, 11.074], [7.272, 1.575, 1.934], [0.397, 12.21, 11.327], [4.319, 0.364, 6.522], [10.239, 12.985, 1.109], [1.841, 5.488, 3.174], [3.497, 2.513, 7.456], [6.782, 10.467, 0.403], [5.945, 12.374, 7.098], [10.137, 7.594, 12.404], [4.745, 5.066, 0.299], [2.425, 12.644, 6.025], [9.229, 10.838, 0.461], [12.458, 10.41, 11.771], [8.39, 4.471, 13.521], [2.87, 7.311, 11.883], [3.299, 8.712, 1.427]], "Se": [[2.61, 11.715, 8.311], [5.42, 1.185, 4.428], [13.546, 8.488, 10.89], [11.748, 5.496, 9.699], [10.298, 3.033, 0.287], [9.068, 7.466, 5.328], [13.106, 5.043, 2.907], [9.527, 9.334, 2.351], [9.953, 12.523, 9.58], [8.958, 2.167, 8.369], [8.724, 9.666, 7.946], [13.112, 10.487, 0.349], [3.53, 0.626, 1.436], [7.454, 3.973, 5.029], [1.798, 8.896, 5.743], [12.801, 0.159, 12.338], [12.897, 13.062, 7.973], [9.443, 5.845, 2.554], [0.15, 1.916, 1.465], [6.342, 13.225, 9.337], [6.856, 10.513, 4.155], [13.521, 2.545, 8.559], [1.135, 7.632, 1.553], [11.945, 1.862, 4.631], [1.716, 2.933, 4.795], [2.604, 7.65, 9.539], [6.072, 9.577, 10.458], [2.491, 4.239, 0.355], [8.119, 4.353, 11.146], [13.181, 5.251, 13.018], [12.829, 9.711, 3.615], [5.296, 3.075, 9.037], [10.492, 12.719, 3.67], [13.149, 5.623, 6.614], [12.172, 9.249, 7.3], [5.747, 6.658, 3.651], [5.396, 8.306, 6.818], [2.381, 2.45, 11.262], [4.179, 12.641, 11.963], [3.126, 5.62, 6.875], [8.161, 12.877, 6.337], [8.067, 0.832, 12.046], [7.281, 5.793, 7.912]], "Si": [[1.84, 1.692, 9.149], [10.199, 9.378, 6.184], [6.861, 8.017, 0.245], [5.222, 10.617, 12.321], [10.681, 10.375, 3.968], [5.499, 0.01, 2.39], [3.742, 4.105, 10.297], [8.882, 6.716, 0.464], [7.318, 5.095, 3.016], [1.33, 5.203, 5.535], [13.62, 10.104, 5.722], [13.747, 4.808, 8.683], [0.166, 13.499, 2.107], [8.43, 13.759, 8.437], [8.971, 1.173, 0.337], [1.419, 6.173, 13.476], [5.105, 7.113, 1.509], [3.141, 10.614, 4.983], [0.031, 12.454, 5.986], [3.377, 10.771, 2.653], [2.229, 12.477, 1.42], [1.108, 13.192, 9.21], [5.652, 11.388, 2.386], [5.32, 10.361, 5.862], [12.515, 12.695, 0.476], [12.231, 6.767, 11.569], [2.217, 11.698, 12.891], [6.577, 3.757, 1.207], [7.6, 7.858, 7.084], [13.624, 2.951, 3.473], [2.27, 5.472, 9.001], [12.723, 13.541, 4.154]]}}, "run_times": ["melt and quench on a learned NEP in LAMMPS, and an anneal on PET-MAD-S 1.6, 6 runs (100 atoms): 1,184 to 1,208 s each on 4 vCPUs (AMD EPYC).", "r²SCAN+rVV10 relaxation in VASP, 6 runs (100 atoms): 371 to 1,077 s each on 16 vCPUs (AMD EPYC, Intel Xeon).", "r²SCAN response to a field in VASP, 4 runs (100 atoms): 1,018 to 1,709 s each on 16 vCPUs (AMD EPYC, Intel Xeon).", "r²SCAN+rVV10 force constants in VASP, 4 runs (100 atoms): 380 to 569 s each on 16 vCPUs (AMD EPYC, Intel Xeon).", "r²SCAN+rVV10 elastic constants in VASP, 6 runs (100 atoms): 763 to 917 s each on 16 vCPUs (AMD EPYC, Intel Xeon).", "HSE06 levels in VASP, 4 runs (100 atoms): 132 to 202 s each on 16 vCPUs (Intel Xeon).", "r²SCAN optical spectrum in VASP, 4 runs (100 atoms): 357 to 447 s each on 16 vCPUs (AMD EPYC, Intel Xeon)."]}